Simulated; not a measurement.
{"material": "amorphous As₃₉Ge₂₆S₃₅", "family": "infrared chalcogenide glasses", "design": {"base": "As", "second": "S", "second_percent": 35, "third": "Ge", "third_percent": 26, "fourth": null, "fourth_percent": 0}, "nominal_atomic_percent": {"As": 39.0, "Ge": 26.0, "S": 35.0}, "method": "One cell of this glass, which learned potentials quenched from the melt and DFT then relaxed. One cell's values scatter about the glass's. The melts were cooled under a load, which was chosen to bring six trial glasses near their measured densities. So fast a quench leaves more disorder than a real glass has, and the composition may really crystallise or unmix. VASP then calculated the cells in r²SCAN+rVV10 at one k-point, without spin. A cell counts as relaxed if no force is over 0.15 eV/Å. A learned potential proposes how the ions follow a strain or a field, and directions in which it slides are pinned. That can leave one cell's modulus a fifth too high. The moduli are Voigt's averages, an upper bound. Neighbours are counted within 0.4 Å of the sum of their covalent radii but not across four-membered rings, and their means are over the atoms. The mean bond length averages each kind of bond's median. The formation energy is from the elements' crystals and molecules, whose runs had their own cutoff and k-meshes, with no correction. The electrons' responses are plain r²SCAN's. The spectrum is of independent electrons on a finer mesh, with the empty bands raised by HSE06's shift. Tauc's line is fitted where α is 100,000 to 400,000 per cm. The index is at 1550 nm, from that spectrum alone. The index leaves out the defects' absorption, below the Tauc gap or under 0.25 eV in r²SCAN. A nearly gapless cell's index can be a fifth from the others'.", "check_against_measurements": {"summary": "Against measurements on chalcogenide films and glasses, this method's mean error, and its root-mean-square error in a change, were: density 3% low and 4% (32 cases, and 1 with no value); Young's modulus 14% low and 20% (32 cases); index 7% high and 11% (18 cases); dielectric constant κ 4% high and 24% (8 cases, and 2 with no value); Tauc gap 22% low and 29% (27 cases). Over amorphous materials of all sorts, they were 1% high and 2% for 50 bond lengths, and 1% high and 13% for 53 coordination numbers. Between like materials the Tauc gap did no better than predicting no change. There were too few cases to judge dielectric constant κ. No formation energy or thermal conductivity was compared.", "properties": {"density": {"bar": "met", "least_change_taken_as_resolved": "10%"}, "Young's modulus": {"bar": "missed, with an error in a change of 20%, against a bar of 13% and 44% for predicting no change", "least_change_taken_as_resolved": "22%"}, "refractive index": {"bar": "missed, with an error in a change of 11%, against a bar of 3.5% and 22% for predicting no change", "least_change_taken_as_resolved": "13%"}, "mean bond length": {"bar": "missed, with an error in a change of 2.7% among films, against a bar of 2% and 22% for predicting no change", "least_change_taken_as_resolved": "4%"}, "mean coordination number": {"bar": "missed, with an error in a change of 13% (15% among films), against a bar of 10% and 69% for predicting no change", "least_change_taken_as_resolved": "17%"}}, "failed": {"Tauc gap, between like materials": "an error in a change of 29%, against a bar of 9% and 24% for predicting no change"}}, "atoms_in_the_cell": {"As": 38, "Ge": 25, "S": 34}, "density_g_per_cm3": 3.954, "youngs_modulus_gpa": 31.894, "mean_coordination": 2.928, "mean_bond_length_angstrom": 2.383, "formation_energy_ev_per_atom": -0.071, "static_dielectric_constant": 13.783, "refractive_index": 3.109, "tauc_gap_ev": 1.151, "bulk_modulus_gpa": 21.878, "shear_modulus_gpa": 12.686, "electronic_dielectric_constant": 9.139, "hse06_gap_between_levels_at_gamma_ev": 0.949, "failures": [], "structure_from_the_learned_potential": {"cubic_cell_side_angstrom": 13.376, "positions_angstrom": {"As": [[11.16, 0.503, 9.238], [12.646, 9.871, 1.359], [3.133, 0.107, 0.005], [12.484, 10.79, 8.553], [0.839, 9.064, 13.03], [10.661, 2.033, 12.459], [4.162, 0.899, 3.829], [1.25, 10.775, 11.29], [9.041, 7.694, 4.749], [13.293, 3.026, 10.267], [11.474, 4.204, 11.466], [0.996, 1.014, 5.363], [2.604, 10.482, 2.775], [9.902, 3.823, 9.553], [1.548, 6.871, 11.172], [7.263, 5.843, 12.575], [11.785, 2.766, 8.316], [2.489, 4.38, 3.635], [6.059, 13.025, 6.853], [9.238, 10.46, 2.447], [10.098, 10.534, 8.088], [0.772, 0.116, 0.668], [9.72, 12.915, 7.414], [9.247, 1.591, 10.439], [0.649, 4.864, 5.14], [1.483, 4.967, 9.484], [3.005, 9.077, 0.735], [0.494, 11.698, 2.429], [13.324, 11.194, 6.226], [3.514, 11.461, 12.031], [9.48, 12.278, 0.7], [13.173, 12.657, 11.973], [8.024, 7.786, 0.636], [1.985, 1.985, 3.327], [2.513, 6.89, 1.839], [5.272, 0.939, 8.788], [5.851, 8.307, 1.843], [3.778, 12.827, 5.797]], "Ge": [[4.764, 4.957, 4.725], [6.886, 6.771, 10.326], [12.919, 8.355, 8.575], [5.495, 10.061, 5.157], [4.895, 6.033, 1.921], [6.758, 1.608, 5.409], [12.5, 6.473, 1.377], [1.715, 5.419, 13.33], [4.837, 4.684, 8.053], [3.845, 12.493, 9.813], [10.932, 6.228, 4.14], [3.911, 12.477, 2.11], [10.583, 8.919, 6.266], [11.446, 11.236, 13.057], [7.058, 1.42, 0.07], [9.995, 3.241, 2.491], [8.76, 4.277, 5.48], [8.57, 9.636, 11.004], [10.173, 12.326, 3.72], [4.806, 3.491, 13.032], [3.122, 1.036, 7.59], [7.116, 11.368, 3.461], [11.495, 12.796, 5.744], [1.774, 6.061, 7.1], [5.95, 9.828, 8.766]], "S": [[10.971, 0.102, 1.949], [6.032, 2.478, 11.555], [4.045, 6.378, 6.74], [4.946, 3.192, 6.401], [3.489, 3.964, 9.691], [10.771, 9.906, 11.347], [1.548, 8.225, 7.596], [10.347, 5.684, 2.006], [5.147, 8.096, 9.987], [13.273, 4.425, 0.804], [12.198, 1.439, 5.052], [2.596, 3.36, 12.95], [5.673, 2.724, 1.509], [6.843, 4.974, 8.929], [12.786, 7.088, 10.48], [1.857, 13.3, 9.099], [7.298, 11.202, 9.962], [5.978, 11.889, 1.548], [7.919, 3.937, 3.464], [7.33, 9.581, 12.824], [8.445, 2.529, 6.785], [6.966, 9.325, 6.869], [13.146, 6.664, 3.875], [12.262, 9.654, 4.962], [1.539, 2.544, 6.965], [11.41, 7.176, 7.459], [8.781, 7.789, 9.757], [5.012, 5.797, 12.858], [8.983, 3.046, 0.253], [5.999, 8.016, 4.054], [3.943, 10.705, 8.416], [10.976, 4.361, 5.31], [8.157, 0.031, 3.931], [8.177, 6.294, 6.296]]}}, "structure_relaxed_by_dft": {"cubic_cell_side_angstrom": 13.418, "positions_angstrom": {"As": [[11.185, 0.522, 9.243], [12.665, 9.877, 1.275], [3.142, 0.065, 0.015], [12.518, 10.837, 8.566], [0.846, 9.085, 13.018], [10.724, 2.029, 12.483], [4.207, 0.844, 3.832], [1.255, 10.837, 11.293], [9.095, 7.714, 4.738], [13.38, 3.011, 10.225], [11.546, 4.191, 11.469], [1.01, 1.019, 5.371], [2.571, 10.464, 2.775], [9.924, 3.876, 9.572], [1.525, 6.886, 11.215], [7.278, 5.89, 12.607], [11.797, 2.798, 8.295], [2.545, 4.387, 3.688], [6.062, 13.071, 6.879], [9.284, 10.49, 2.405], [10.131, 10.586, 8.12], [0.782, 0.107, 0.672], [9.738, 12.983, 7.401], [9.281, 1.627, 10.466], [0.699, 4.767, 5.211], [1.463, 4.988, 9.543], [3.007, 9.096, 0.693], [0.476, 11.669, 2.382], [13.381, 11.215, 6.238], [3.519, 11.458, 12.06], [9.527, 12.342, 0.697], [13.231, 12.728, 11.995], [7.994, 7.842, 0.629], [2.037, 1.981, 3.345], [2.507, 6.889, 1.803], [5.278, 0.931, 8.821], [5.802, 8.338, 1.846], [3.767, 12.795, 5.825]], "Ge": [[4.837, 4.948, 4.867], [6.903, 6.807, 10.355], [12.93, 8.392, 8.62], [5.561, 10.113, 5.169], [4.9, 6.018, 1.919], [6.764, 1.646, 5.451], [12.68, 6.514, 1.491], [1.715, 5.403, 13.373], [4.818, 4.713, 8.135], [3.827, 12.548, 9.842], [11.021, 6.242, 4.198], [3.897, 12.47, 2.144], [10.589, 8.959, 6.308], [11.473, 11.29, 13.042], [7.065, 1.446, 0.073], [10.108, 3.282, 2.443], [8.817, 4.266, 5.47], [8.568, 9.684, 11.053], [10.205, 12.348, 3.732], [4.814, 3.546, 13.036], [3.124, 1.014, 7.603], [7.159, 11.378, 3.473], [11.542, 12.834, 5.752], [1.72, 6.08, 7.166], [5.963, 9.878, 8.792]], "S": [[11.033, 0.105, 1.981], [6.095, 2.542, 11.591], [4.003, 6.369, 6.783], [4.943, 3.197, 6.521], [3.49, 4.043, 9.801], [10.78, 9.897, 11.384], [1.52, 8.258, 7.643], [10.469, 5.787, 2.039], [5.168, 8.157, 10.054], [13.319, 4.414, 0.83], [12.271, 1.411, 4.957], [2.597, 3.365, 12.919], [5.659, 2.78, 1.493], [6.857, 5.026, 8.929], [12.798, 7.115, 10.527], [1.823, 13.355, 9.123], [7.331, 11.26, 9.98], [5.992, 11.916, 1.583], [8.027, 3.909, 3.429], [7.31, 9.655, 12.865], [8.442, 2.563, 6.838], [6.974, 9.307, 6.909], [13.257, 6.676, 3.992], [12.29, 9.678, 5.0], [1.499, 2.57, 6.967], [11.414, 7.214, 7.514], [8.803, 7.829, 9.801], [5.005, 5.864, 12.889], [9.062, 3.103, 0.232], [5.933, 8.041, 4.073], [3.95, 10.743, 8.439], [11.041, 4.36, 5.355], [8.188, 0.003, 3.988], [8.204, 6.291, 6.274]]}}, "run_times": ["melt and quench on a learned NEP in LAMMPS, and an anneal on PET-MAD-S 1.6, 6 runs (97 to 103 atoms): 1,033 to 1,177 s each on 4 vCPUs (AMD EPYC, Intel Xeon).", "r²SCAN+rVV10 relaxation in VASP, 6 runs (97 to 103 atoms): 274 to 650 s each on 16 vCPUs (AMD EPYC).", "r²SCAN response to a field in VASP, 4 runs (97 to 103 atoms): 1,177 to 3,055 s each on 16 vCPUs (AMD EPYC, Intel Xeon).", "r²SCAN+rVV10 force constants in VASP, 4 runs (97 to 103 atoms): 517 to 729 s each on 16 vCPUs (AMD EPYC).", "r²SCAN+rVV10 elastic constants in VASP, 6 runs (97 to 103 atoms): 800 to 1,132 s each on 16 vCPUs (AMD EPYC, Intel Xeon).", "HSE06 levels in VASP, 4 runs (97 to 103 atoms): 124 to 199 s each on 16 vCPUs (AMD EPYC, Intel Xeon).", "r²SCAN optical spectrum in VASP, 4 runs (97 to 103 atoms): 320 to 938 s each on 16 vCPUs (AMD EPYC, Intel Xeon)."]}